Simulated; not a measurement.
{"formula": "Mg2ZnRuO6", "space_group": "R3", "property": "lattice thermal conductivity", "of": {"temperature_K": 600}, "method": {"name": "the phonons' Boltzmann equation with three-phonon, four-phonon and isotope scattering but none by electrons or spins, and wave-like tunnelling between branches, on forces from r²SCAN", "program": "The DFT code, phono3py 4.13 and FourPhonon 1.3, with our own scripts for the force constants", "known_error": "In our test on six metals, against the lattice's part in published calculations that have the electrons' scattering, three came within 15% and three were about 2 to 4 times too high, and four carbides and nitrides that we checked for their high values were 4 to 9 times too high."}, "notes": ["Mg and Zn are ordered here on sites with like surroundings, over which a real sample may mix them at random. The conductivity is the ordered model's. Scattering by disorder is left out, so the disordered alloy's may be several times lower, above all where it mixes unlike masses.", "The conductivity is a mean over directions, for the perfect lattice as it is at 0 K, whether or not that survives to this temperature.", "The force constants were fitted to the forces in 142 randomly displaced supercells, without the long-range forces of Born charges, which need a gap.", "The forces are those of the ferromagnetic state that was calculated, at 0 K. Heat that the spins carry is left out, and so is their scattering of phonons. That scattering would lower the lattice's part, above all where the spins are disordered.", "In r²SCAN the crystal has no gap, or one of under 0.1 eV. Heat that electrons carry, which is most of a good metal's, is left out, and so is their scattering of phonons. In our test, InAs, InSb and black phosphorus, whose calculated gaps are under 0.1 eV, came within 13% of their measured conductivities. Cu, TiC and θ-TaN came within 15% of the lattice's part in published calculations that have that scattering, but W was 4 times as high. Al was about 2 to 3.5 times as high as published even without it. TiN, HfN, TaC and NbC, which were checked for their high values, were 4 to 9 times as high as published lattice parts.", "The strongest bonds set the cubic forces' share, which says little of a loosely held atom.", "The carriers' medians are weighted by the heat that each mode carries, and that of the free path needn't be the product of the other two. These medians follow whichever modes still carry the heat, so more scattering can raise them.", "Branches are counted from the lowest at each wavevector.", "The phonons' mesh has 1,089 wavevectors, and a listed mode's share of the heat is that of all its equivalent wavevectors together. The modes nearest Γ also stand for the longer waves that the mesh misses, so their shares, and those of the lowest frequencies, depend on the mesh. The four-phonon rates are sampled at random, so the lifetime and share of a mode that is scattered mostly that way can be far off.", "Tunnelling between branches is in the conductivity, and is left out of the shares of the heat and of the medians.", "An element's sites are numbered in the order in which the structure lists them.", "The heat capacity and the diffusivity too are the vibrations' alone.", "The supercells' electrons are smeared by 0.2 eV, which weakens any anomaly that comes from the Fermi surface.", "Wavevectors q are in the reciprocal axes of the conventional cell.", "The remaining notes are on the crystal's structure and ground state.", "Without a U, r²SCAN can turn an insulating oxide or halide with moments into a metal.", "r²SCAN can give a metal moments that are too large, or that the real one lacks, and can choose the wrong order."], "caution": "Some of these results are doubtful; see the notes after them.", "structure": {"cell": {"a": 5.114, "c": 13.729}, "sites": [["Mg", "3a", 0, 0, 0], ["Mg", "3a", 0, 0, 0.4965], ["Zn", "3a", 0, 0, 0.2171], ["Ru", "3a", 0, 0, 0.6994], ["O", "9b", 0.0004, 0.3633, 0.4333], ["O", "9b", -0.002, 0.7052, 0.6058]], "relaxed_in": "r²SCAN", "starting_structure": "a calculated one from the Alexandria database"}, "values": {"conductivity_W_per_m_K": 1.7, "conductivity_by_axis_W_per_m_K": {"a": 1.8, "b": 1.8, "c": 1.6}, "isotopically_pure_conductivity_W_per_m_K": 1.7, "conductivity_in_100_nm_grains_W_per_m_K": 1.6, "conductivity_by_axis_within_one_100_nm_grain_W_per_m_K": {"a": 1.6, "b": 1.6, "c": 1.4}, "frequency_below_which_heat_is_carried_in_100_nm_grains_cm-1": {"50%": 69, "90%": 282}, "percent_of_heat_by_the_lowest_three_branches_in_100_nm_grains": 80, "lattice_thermal_diffusivity_mm2_per_s": 0.46, "isochoric_heat_capacity_MJ_per_m3_K": 3.71, "heat_carriers": {"median_free_path_nm": 8.5, "median_speed_km_per_s": 3.4, "median_lifetime_ps": 2.1, "percent_of_heat_capacity_that_carries_half_the_heat": 0.43}, "frequency_below_which_heat_is_carried_cm-1": {"50%": 63, "90%": 247}, "percent_of_heat_by_frequency_cm-1": {"0 to 50": 37, "50 to 100": 41, "100 to 150": 7, "150 to 200": 4, "200 to 250": 2, "250 to 300": 2, "300 to 350": 1, "350 to 400": 1, "400 to 450": 0, "over 450": 5}, "percent_of_heat_by_branch": {"1": 21, "2": 39, "3": 23, "4": 2, "5": 2, "6": 2, "7 to 30": 12}, "modes_that_carry_the_most_heat": [{"branch": 3, "at": "q = (1/11, 0, 0)", "equivalent_wavevectors": 6, "frequency_cm-1": 48, "speed_km_per_s": 6.8, "lifetime_ps": 5.6, "percent_of_heat": 8.6}, {"branch": 2, "at": "q = (1/11, 0, 0)", "equivalent_wavevectors": 6, "frequency_cm-1": 25, "speed_km_per_s": 3.9, "lifetime_ps": 13, "percent_of_heat": 6.5}, {"branch": 2, "at": "q = (1/11, 0, 1/3)", "equivalent_wavevectors": 6, "frequency_cm-1": 41, "speed_km_per_s": 3.8, "lifetime_ps": 7.9, "percent_of_heat": 3.8}, {"branch": 3, "at": "q = (0, 0, 1/3)", "equivalent_wavevectors": 2, "frequency_cm-1": 53, "speed_km_per_s": 6.2, "lifetime_ps": 5.2, "percent_of_heat": 3.1}, {"branch": 1, "at": "q = (0, 1/11, 1/3)", "equivalent_wavevectors": 6, "frequency_cm-1": 38, "speed_km_per_s": 4.1, "lifetime_ps": 5.3, "percent_of_heat": 3.0}, {"branch": 2, "at": "q = (1/11, 1/11, 0)", "equivalent_wavevectors": 6, "frequency_cm-1": 47, "speed_km_per_s": 3.8, "lifetime_ps": 7.1, "percent_of_heat": 2.8}, {"branch": 3, "at": "q = (1/11, 0, 1/3)", "equivalent_wavevectors": 6, "frequency_cm-1": 69, "speed_km_per_s": 6.0, "lifetime_ps": 2.0, "percent_of_heat": 2.5}, {"branch": 2, "at": "q = (0, 1/11, 1/3)", "equivalent_wavevectors": 6, "frequency_cm-1": 41, "speed_km_per_s": 3.8, "lifetime_ps": 5.0, "percent_of_heat": 2.5}], "heat_capacity_weighted_anharmonic_linewidth_percent_of_frequency": 6.8, "cubic_forces_at_classical_thermal_displacements_percent_of_harmonic": 25, "four_phonon_percent_of_heat_carrying_phonons_scattering": 28, "tunnelling_percent_of_conductivity": 36}, "ground_state": {"method": "r²SCAN", "program": "dft", "energy_above_hull_meV_per_atom": 55, "magnetic_order": "ferromagnetic"}, "notes_on_the_results": {"notes": ["The conductivity would be 30% higher without four-phonon scattering, and 1% lower in the relaxation-time approximation.", "Our own correction for the longest sound waves, which phono3py's mesh samples poorly, gives 10% of the conductivity.", "The grains' walls are taken to scatter every phonon. The conductivity in grains includes 0.61 W/(m K) of tunnelling, which was calculated again with the walls' scattering added to the modes' widths. The values by axis within one grain include tunnelling.", "Tunnelling isn't calculated again for the mean values without four-phonon scattering and with one isotope of each element, but is held at 0.61 W/(m K).", "By the fitted force constants, the lowest optical mode at Γ is 125 cm⁻¹, moving the atoms mostly along c, with 73% of its kinetic energy on Zn and 19% on O; and the lowest mode of the waves that double the cell, at q = (0, 0, 3/2), is 89 cm⁻¹, moving the atoms mostly perpendicular to c, with 37% of its kinetic energy on Ru, 33% on O (19% on O1 and 13% on O2) and 21% on Zn. A mode can be low because its atoms are heavy, so these shares needn't show which atom is held most loosely.", "At 600 K its phonons are strongly damped. Heat then also shifts their frequencies, which is left out, and can change the value by a third or more.", "A separate calculation of its harmonic spectrum, by frozen waves, found no imaginary mode at its own wavevectors.", "The remaining notes are on the crystal's structure and ground state.", "The Ru ions lie on a symmetry axis and, by a rough count from the net moment, may have their d level partly filled. Uniform strains that split it led to no clearly lower state, but no run started from a Jahn–Teller distortion that alternates from ion to ion. So r²SCAN could have missed a gap that needs such a distortion, or an order of the orbitals or charges.", "The ground state leaves out spin–orbit coupling, which is strong on Ru, and can change or remove the moments, and with them the order and any gap."]}, "run_times": {"this_property": ["Drawing of randomly displaced supercells: 2 s on 4 vCPUs (AMD EPYC).", "r²SCAN single point, 146 runs (spin-polarised): from 15 s (30 atoms, 60 k-points) to 2.4 min (50 atoms, 98 k-points) on 16 vCPUs, summing to 2.2 h.", "phono3py and FourPhonon, phonon Boltzmann transport with three-phonon scattering and randomly sampled four-phonon processes, after a fit of force constants to given forces (10 atoms, 1,089 three-phonon q-points): 4.8 min on 16 vCPUs (AMD EPYC).", "Together these used 37 vCPU-hours."]}}